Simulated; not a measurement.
{"formula": "Co3Ti3Te2O16", "space_group": "Cm", "property": "electric field gradients and quadrupole couplings", "method": {"name": "r²SCAN+U (U = 2.3 eV on Co and 1.4 eV on Ti)", "program": "dft", "known_error": "In our tests on 74 crystals, none a known magnet or with a U, 83 quadrupole couplings lay typically 10% from the measured ones, but small ones can be far off, and in four salts with nearly degenerate d orbitals Fe's Mössbauer splittings were mostly 1.6 to 3 times too large."}, "notes": ["The gradients are for atoms at rest. Vzz is the tensor's principal value of largest size. A coupling is the size of eQVzz/h, for the isotope's tabulated quadrupole moment Q (Stone, IAEA, INDC(NDS)-0833, 2021). A site's number counts its element's sites in the structure's order.", "Spin–orbit coupling is left out, which can move the gradients at and beside Te. In our tests it moved some heavy elements' by next to nothing, and Bi's in Bi₂Se₃ by over half.", "The gradients are those of the magnetic state, whose order, uneven filling of the orbitals or slight distortion can give a site a gradient or an asymmetry that the structure's symmetry forbids. Where it makes a site's atoms differ, the largest is given. An NQR line leaves out the hyperfine field of that order, which would split it.", "The remaining notes are on the crystal's structure and ground state.", "In our tests on oxides, the gap in r²SCAN with a U missed measured ones by 0.5 eV on average, and was about as often too wide as too narrow.", "r²SCAN+U can choose the wrong magnetic order, or give one to a crystal that really has none."], "caution": "Some of these results are doubtful; see the notes after them.", "structure": {"cell": {"a": 10.445, "b": 5.867, "c": 9.116, "beta": 91.28}, "sites": [["Co", "2a", 0, 0, 0], ["Co", "4b", 0.0836, 0.2543, 0.5032], ["Ti", "2a", 0.3321, 0, 0.518], ["Ti", "4b", 0.2585, 0.2506, 0.0091], ["Te", "2a", 0.5091, 0, 0.7838], ["Te", "2a", 0.845, 0, 0.2879], ["O", "2a", 0.0074, 0, 0.39], ["O", "2a", 0.1639, 0, 0.5942], ["O", "2a", 0.1782, 0, 0.096], ["O", "2a", 0.3553, 0, 0.9067], ["O", "2a", 0.504, 0, 0.4131], ["O", "2a", 0.6452, 0, 0.6377], ["O", "2a", 0.6983, 0, 0.1471], ["O", "2a", 0.8207, 0, 0.9001], ["O", "4b", 0.0893, 0.2657, 0.8956], ["O", "4b", 0.2702, 0.2636, 0.4033], ["O", "4b", 0.4042, 0.2763, 0.1491], ["O", "4b", 0.4234, 0.2135, 0.6512]], "relaxed_in": "r²SCAN+U (U = 2.3 eV on Co and 1.4 eV on Ti)", "starting_structure": "a calculated one from the Alexandria database"}, "values": {"sites": {"Co1": {"Vzz_1e21_V_per_m2": 9.6, "asymmetry": 0.59, "Vzz_axis": "along c", "isotope": "59Co", "quadrupole_coupling_size_MHz": 97.5, "highest_NQR_line_MHz": 20.1}, "Co2": {"Vzz_1e21_V_per_m2": 11.4, "asymmetry": 0.37, "Vzz_axis": "at 48° to its shortest bond (to O)", "isotope": "59Co", "quadrupole_coupling_size_MHz": 116, "highest_NQR_line_MHz": 24.5}, "Ti1": {"Vzz_1e21_V_per_m2": 3.58, "asymmetry": 0.85, "isotope": "49Ti", "quadrupole_coupling_size_MHz": 21.4, "highest_NQR_line_MHz": 4.23}, "Ti2": {"Vzz_1e21_V_per_m2": -8.81, "asymmetry": 0.35, "isotope": "49Ti", "quadrupole_coupling_size_MHz": 52.6, "highest_NQR_line_MHz": 11.1}, "Te1": {"Vzz_1e21_V_per_m2": 9.27, "asymmetry": 0.68}, "Te2": {"Vzz_1e21_V_per_m2": 5.03, "asymmetry": 0.78}, "O1": {"Vzz_1e21_V_per_m2": 11.4, "asymmetry": 0.98, "isotope": "17O", "quadrupole_coupling_size_MHz": 7.08, "highest_NQR_line_MHz": 1.88}, "O2": {"Vzz_1e21_V_per_m2": -5.91, "asymmetry": 0.69, "isotope": "17O", "quadrupole_coupling_size_MHz": 3.66, "highest_NQR_line_MHz": 1.02}, "O3": {"Vzz_1e21_V_per_m2": -1.4, "asymmetry": 0.21, "isotope": "17O", "quadrupole_coupling_size_MHz": 0.868, "highest_NQR_line_MHz": 0.258}, "O4": {"Vzz_1e21_V_per_m2": 9.95, "asymmetry": 0.44, "isotope": "17O", "quadrupole_coupling_size_MHz": 6.16, "highest_NQR_line_MHz": 1.79}, "O5": {"Vzz_1e21_V_per_m2": -7.73, "asymmetry": 0.37, "isotope": "17O", "quadrupole_coupling_size_MHz": 4.79, "highest_NQR_line_MHz": 1.4}, "O6": {"Vzz_1e21_V_per_m2": 8.06, "asymmetry": 0.71, "isotope": "17O", "quadrupole_coupling_size_MHz": 4.99, "highest_NQR_line_MHz": 1.38}, "O7": {"Vzz_1e21_V_per_m2": 7.43, "asymmetry": 0.4, "isotope": "17O", "quadrupole_coupling_size_MHz": 4.6, "highest_NQR_line_MHz": 1.34}, "O8": {"Vzz_1e21_V_per_m2": 2.48, "asymmetry": 0.63, "isotope": "17O", "quadrupole_coupling_size_MHz": 1.54, "highest_NQR_line_MHz": 0.432}, "O9": {"Vzz_1e21_V_per_m2": 11.8, "asymmetry": 0.34, "isotope": "17O", "quadrupole_coupling_size_MHz": 7.29, "highest_NQR_line_MHz": 2.14}, "O10": {"Vzz_1e21_V_per_m2": 11.6, "asymmetry": 0.51, "isotope": "17O", "quadrupole_coupling_size_MHz": 7.16, "highest_NQR_line_MHz": 2.05}, "O11": {"Vzz_1e21_V_per_m2": 9.24, "asymmetry": 0.3, "isotope": "17O", "quadrupole_coupling_size_MHz": 5.72, "highest_NQR_line_MHz": 1.69}, "O12": {"Vzz_1e21_V_per_m2": 8.55, "asymmetry": 0.35, "isotope": "17O", "quadrupole_coupling_size_MHz": 5.29, "highest_NQR_line_MHz": 1.55}}}, "ground_state": {"method": "r²SCAN+U", "program": "dft", "energy_above_hull_meV_per_atom": 124, "magnetic_order": "ferrimagnetic", "kind_of_order_is_decided_in_this_method": false}, "notes_on_the_results": {"notes": ["By Löwdin's projections, Co1's d orbitals hold 7.23 electrons, and dxy + dx²−y² − (dxz + dyz)/2 − dz² is +0.30, with z along the axis of Vzz; Co2's d orbitals hold 7.10 electrons, and dxy + dx²−y² − (dxz + dyz)/2 − dz² is +0.38, with z along the axis of Vzz. These counts move charge from anions to cations, so they compare only between sites with like neighbours, and to about 0.03 electron. A positive imbalance makes Vzz more positive, but uneven p orbitals, which aren't counted, often outweigh it.", "Where the asymmetry is near 1, Vzz's sign and axis say little.", "The remaining notes are on the crystal's structure and ground state.", "Started from a learned potential's guess instead, DFT relaxes the crystal into another form, with space group P1 and 11.48 Å³ per atom, which is 6 meV per atom lower, and which the energy above the hull doesn't count.", "The magnetic order is undecided, since most of the net moment is that of Co spins, alone or in chains or layers, on which the other spins' couplings largely cancel, and no order was obtained that differs only in that these alternate.", "The electrons with a U may settle in several states, and this is the lowest that a search found in this cell."]}, "run_times": {"this_property": ["r²SCAN+U single point with electric field gradients (24 atoms, 128 k-points, spin-polarised): 2.1 min on 16 vCPUs (AMD EPYC).", "r²SCAN+U single point (24 atoms, 128 k-points, spin-polarised): 2.9 min on 16 vCPUs (AMD EPYC).", "Together these used 79 vCPU-minutes."]}}